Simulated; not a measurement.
{"formula": "Be2SeS", "space_group": "I-42d", "property": "point defect", "of": {"defect": "F on S's site"}, "method": {"name": "HSE06 supercell at one k-point, with the atoms held where r²SCAN left them after a search in PBEsol, and corrected for its size", "program": "VASP 6.6.1, with our DFT code for the band gap and the permittivities, and pydefect 0.10.1 for the correction"}, "notes": ["Charges from +1 to −1 were calculated, in a supercell of 64 atoms whose images lie 10.0 Å apart. There, at one mean-value k-point, away from Γ, VASP relaxed ten defect structures with PBEsol, and then, with r²SCAN, the best at each charge that the defect held. A relaxation stops, often at its first step in the second functional, once it is predicted to gain under 4 meV more in the first or 8 meV in the second, and that gain is counted. One that runs out of steps may have up to 50 meV left. The size correction (after Kumagai and Oba) uses a static permittivity of 7.3.", "Only the nearest neighbours are listed, so longer bonds may be left out.", "The remaining notes are on the crystal's structure and ground state.", "The gap in r²SCAN is typically 20 to 30% too narrow, by our tests."], "caution": "Some of these results are doubtful; see the notes after them.", "structure": {"cell": {"a": 5.015, "c": 10.022}, "sites": [["Be", "8d", 0.268, 0.25, 0.125], ["Se", "4a", 0, 0, 0], ["S", "4b", 0, 0, 0.5]], "relaxed_in": "r²SCAN", "starting_structure": "a calculated one from the Alexandria database"}, "values": {"host_band_gap_eV": 3.7, "stable_charges": [1, 0, -1], "transition_levels": [{"charges": "+1/0", "above_valence_band_eV": 3.07, "below_conduction_band_eV": 0.62}, {"charges": "0/-1", "above_valence_band_eV": 3.2, "below_conduction_band_eV": 0.49}]}, "ground_state": {"method": "r²SCAN", "program": "our DFT code", "energy_above_hull_meV_per_atom": 10, "magnetic_order": "none"}, "notes_on_the_results": {"notes": ["VASP then ran HSE06 on four of the defect's structures and on the perfect cell, with the atoms held. Those are the states that were stable in r²SCAN or might become so, and the hybrid hasn't tested any other charge. The valence-band top is the perfect cell's highest level, moved by r²SCAN's step from its k-point to the true top, and the gap of 3.7 eV is HSE06's by our DFT code.", "As the Fermi level rises through the gap, the defect's charge goes from +1 to 0, then −1. (+1/0) lies 3.07 eV above the valence-band top and 0.62 eV below the conduction-band bottom. (0/−1) lies 3.20 eV above the valence-band top and 0.49 eV below the conduction-band bottom.", "Counting from the valence-band top, the study from r²SCAN's energies, in the same gap, has (+1/0) at 2.88 eV; (0/−1) unsettled at 3.44 eV. That study's energy at a charge of 0 isn't plain r²SCAN's, whose self-interaction tends to spread a carrier. The trapped electron's energy is taken from its orbital, as calculated in the same structure without that carrier. Not all of that study's levels are settled.", "At a charge of +1, it has 2 Be at 1.64 Å, where S had 4 Be at 2.12 Å (of which 2 Be are now 3.11 Å away), and lies 0.7 Å off the site. At a charge of 0, with one unpaired electron and 65% of the atoms' spin on two Be, it has 2 Be at 1.61 Å, where S had 4 Be at 2.12 Å (of which 2 Be are now 2.92 Å away), and lies 0.9 Å off the site. At a charge of −1, it has 2 Be at 1.58 Å, where S had 4 Be at 2.12 Å (of which 2 Be are now 2.79 to 2.82 Å away), and lies 1.1 Å off the site.", "With self-interaction taken out, the study in r²SCAN traps an electron 0.81 eV from the conduction-band bottom, at a charge of 0. Methods can differ by half an eV or more on such a carrier, even on one structure.", "The charge 0 is stable by only 0.07 eV, which is within this method's error, so it may not be stable at all. HSE06 often makes so wide a gap too narrow, by a few tenths of an eV or, in the widest, by over 2 eV, so levels may lie further from one edge or both than is given, and one just inside the true gap may be missed."], "on_the_method": {"known_error": "Twenty donors' levels were 0.13 eV from measured ones on average, but the eight deeper than 0.1 eV were 0.3 off and the worst 1.2."}}, "run_times": {"this_property": ["Our DFT code, r²SCAN single point (8 atoms, 75 k-points): 5 s on 4 vCPUs (Intel Xeon).", "Our DFT code, HSE06 single point with band energies (8 atoms, 75 k-points, bands at 1 k-point): 10 s on 16 vCPUs (AMD EPYC).", "Our DFT code, r²SCAN single point with band energies (8 atoms, 147 k-points, bands at 4 k-points): 6 s on 4 vCPUs (Intel Xeon).", "Our DFT code, r²SCAN DFPT Γ-point phonons, permittivity and Born charges with their ground state (8 atoms, 75 k-points, further k-points of its own for the field's response): 25 s on 4 vCPUs (AMD EPYC).", "pydefect, finite-size charge corrections, 13 runs: 2 to 4 s each on 4 vCPUs, summing to 31 s.", "Its runs, timed or not, include those on the perfect crystal, and the semilocal search for the defect's structures."]}}